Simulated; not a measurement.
{"series": "exchange with a surface group, as the crystal changes (reaction: Si₂H₆(g) + H* → SiH₃* + SiH₄(g); face: (001)-2×2; cover of the other sites: H; at a surface P atom)", "what_changes": "the crystal", "about": "These values are gathered from the members' own records, and the series may have further members that aren't given here. A pair of members is compared in the methods that have both. The methods disagree on it if two put it in opposite orders, each by more than any stated margin, and it's otherwise too close to tell if one is within that margin. Signs are counted likewise. A percentage is null where the mean size is within the margin. Agreement between methods doesn't show that they're right.", "quantities": [{"quantity": "the barrier from the lowest earlier minimum on the surface to the saddle, in eV", "methods_and_checks": ["Plane-wave PAW DFT on slabs in VASP 6.6.1, with no zero-point terms. A learned potential proposed the structures, r²SCAN+rVV10 converged them, and any other method is a single point on those. This sort of step hasn't been checked against measurements. Where 17 of our saddles' energies from the gas were set against experiments, mostly for small molecules on silicon and metals, r²SCAN+rVV10 was off by 0.38 eV on average (70% of their mean size), and too low in 16. On the same structures the error was 0.30 eV (55%) in rev-vdW-DF2, 0.28 eV (51%) in RPBE. These checks, and any counts of repeated searches, are from calculations in our DFT code, another code. On our DFT code's structures for 81 cases, VASP's barriers and energies differed from that code's by a mean 0.016 eV in r²SCAN+rVV10 (1.4% of their mean size), by 0.009 eV or less in HSE06-D3(BJ) and RPBE (under 1%), and by 0.031 eV in rev-vdW-DF2 (3%). In the 38 quickest of 64 cases that were repeated whole, r²SCAN+rVV10's values differed by a median 0.013 eV (1%). But three of those searches ended with another path or site, and had values up to fourfold, or 1.5 eV, apart. RPBE has no dispersion term, so can put a state that dispersion binds, as it does a large adsorbed molecule, far too high. The methods' agreement is therefore also counted without it."], "members": [{"member": "GaP", "r²SCAN+rVV10": 1.78, "HSE06-D3(BJ)": 1.86, "rev-vdW-DF2": 1.67, "RPBE": 1.6}, {"member": "InP", "r²SCAN+rVV10": 1.69, "HSE06-D3(BJ)": 1.72, "rev-vdW-DF2": 1.62, "RPBE": 1.47}], "agreement": {"margin": 0.03, "all methods but RPBE": {"on_each_member's_sign": {"agree": 2, "disagree": 0}, "on_each_pair's_order": {"agree": 1, "disagree": 0}}, "all methods": {"on_each_member's_sign": {"agree": 2, "disagree": 0}, "on_each_pair's_order": {"agree": 1, "disagree": 0}}, "HSE06-D3(BJ) against r²SCAN+rVV10": {"on_each_member's_sign": {"agree": 2, "disagree": 0}, "on_each_pair's_order": {"agree": 1, "disagree": 0}, "mean_difference": 0.055, "mean_absolute_difference_as_percent_of_the_mean_size": 3.2, "mean_absolute_difference_in_changes_between_members_as_percent_of_their_mean_size": 55.6}, "rev-vdW-DF2 against r²SCAN+rVV10": {"on_each_member's_sign": {"agree": 2, "disagree": 0}, "on_each_pair's_order": {"agree": 1, "disagree": 0}, "mean_difference": -0.09, "mean_absolute_difference_as_percent_of_the_mean_size": 5.2, "mean_absolute_difference_in_changes_between_members_as_percent_of_their_mean_size": 44.4}, "RPBE against r²SCAN+rVV10": {"on_each_member's_sign": {"agree": 2, "disagree": 0}, "on_each_pair's_order": {"agree": 1, "disagree": 0}, "mean_difference": -0.2, "mean_absolute_difference_as_percent_of_the_mean_size": 11.5, "mean_absolute_difference_in_changes_between_members_as_percent_of_their_mean_size": 44.4}}}, {"quantity": "the largest rise on the whole way from the reactants to the products, any desorption included, in eV", "methods_and_checks": ["Plane-wave PAW DFT on slabs in VASP 6.6.1, with no zero-point terms. A learned potential proposed the structures, r²SCAN+rVV10 converged them, and any other method is a single point on those. This sort of step hasn't been checked against measurements. Where 17 of our saddles' energies from the gas were set against experiments, mostly for small molecules on silicon and metals, r²SCAN+rVV10 was off by 0.38 eV on average (70% of their mean size), and too low in 16. On the same structures the error was 0.30 eV (55%) in rev-vdW-DF2, 0.28 eV (51%) in RPBE. These checks, and any counts of repeated searches, are from calculations in our DFT code, another code. On our DFT code's structures for 81 cases, VASP's barriers and energies differed from that code's by a mean 0.016 eV in r²SCAN+rVV10 (1.4% of their mean size), by 0.009 eV or less in HSE06-D3(BJ) and RPBE (under 1%), and by 0.031 eV in rev-vdW-DF2 (3%). In the 38 quickest of 64 cases that were repeated whole, r²SCAN+rVV10's values differed by a median 0.013 eV (1%). But three of those searches ended with another path or site, and had values up to fourfold, or 1.5 eV, apart. RPBE has no dispersion term, so can put a state that dispersion binds, as it does a large adsorbed molecule, far too high. The methods' agreement is therefore also counted without it."], "members": [{"member": "GaP", "r²SCAN+rVV10": 1.78, "HSE06-D3(BJ)": 1.86, "rev-vdW-DF2": 1.67, "RPBE": 1.96}, {"member": "InP", "r²SCAN+rVV10": 1.69, "HSE06-D3(BJ)": 1.72, "rev-vdW-DF2": 1.62, "RPBE": 1.74}], "agreement": {"margin": 0.03, "all methods but RPBE": {"on_each_member's_sign": {"agree": 2, "disagree": 0}, "on_each_pair's_order": {"agree": 1, "disagree": 0}}, "all methods": {"on_each_member's_sign": {"agree": 2, "disagree": 0}, "on_each_pair's_order": {"agree": 1, "disagree": 0}}, "HSE06-D3(BJ) against r²SCAN+rVV10": {"on_each_member's_sign": {"agree": 2, "disagree": 0}, "on_each_pair's_order": {"agree": 1, "disagree": 0}, "mean_difference": 0.055, "mean_absolute_difference_as_percent_of_the_mean_size": 3.2, "mean_absolute_difference_in_changes_between_members_as_percent_of_their_mean_size": 55.6}, "rev-vdW-DF2 against r²SCAN+rVV10": {"on_each_member's_sign": {"agree": 2, "disagree": 0}, "on_each_pair's_order": {"agree": 1, "disagree": 0}, "mean_difference": -0.09, "mean_absolute_difference_as_percent_of_the_mean_size": 5.2, "mean_absolute_difference_in_changes_between_members_as_percent_of_their_mean_size": 44.4}, "RPBE against r²SCAN+rVV10": {"on_each_member's_sign": {"agree": 2, "disagree": 0}, "on_each_pair's_order": {"agree": 1, "disagree": 0}, "mean_difference": 0.115, "mean_absolute_difference_as_percent_of_the_mean_size": 6.6, "mean_absolute_difference_in_changes_between_members_as_percent_of_their_mean_size": 144.4}}}, {"quantity": "the saddle's energy from the gas, in eV", "methods_and_checks": ["Plane-wave PAW DFT on slabs in VASP 6.6.1, with no zero-point terms. A learned potential proposed the structures, r²SCAN+rVV10 converged them, and any other method is a single point on those. This sort of step hasn't been checked against measurements. Where 17 of our saddles' energies from the gas were set against experiments, mostly for small molecules on silicon and metals, r²SCAN+rVV10 was off by 0.38 eV on average (70% of their mean size), and too low in 16. On the same structures the error was 0.30 eV (55%) in rev-vdW-DF2, 0.28 eV (51%) in RPBE. These checks, and any counts of repeated searches, are from calculations in our DFT code, another code. On our DFT code's structures for 81 cases, VASP's barriers and energies differed from that code's by a mean 0.016 eV in r²SCAN+rVV10 (1.4% of their mean size), by 0.009 eV or less in HSE06-D3(BJ) and RPBE (under 1%), and by 0.031 eV in rev-vdW-DF2 (3%). In the 38 quickest of 64 cases that were repeated whole, r²SCAN+rVV10's values differed by a median 0.013 eV (1%). But three of those searches ended with another path or site, and had values up to fourfold, or 1.5 eV, apart. RPBE has no dispersion term, so can put a state that dispersion binds, as it does a large adsorbed molecule, far too high. The methods' agreement is therefore also counted without it."], "members": [{"member": "GaP", "r²SCAN+rVV10": 1.31, "HSE06-D3(BJ)": 1.19, "rev-vdW-DF2": 1.21, "RPBE": 1.96}, {"member": "InP", "r²SCAN+rVV10": 1.22, "HSE06-D3(BJ)": 1.05, "rev-vdW-DF2": 1.14, "RPBE": 1.74}], "agreement": {"margin": 0.03, "all methods but RPBE": {"on_each_member's_sign": {"agree": 2, "disagree": 0}, "on_each_pair's_order": {"agree": 1, "disagree": 0}}, "all methods": {"on_each_member's_sign": {"agree": 2, "disagree": 0}, "on_each_pair's_order": {"agree": 1, "disagree": 0}}, "HSE06-D3(BJ) against r²SCAN+rVV10": {"on_each_member's_sign": {"agree": 2, "disagree": 0}, "on_each_pair's_order": {"agree": 1, "disagree": 0}, "mean_difference": -0.145, "mean_absolute_difference_as_percent_of_the_mean_size": 11.5, "mean_absolute_difference_in_changes_between_members_as_percent_of_their_mean_size": 55.6}, "rev-vdW-DF2 against r²SCAN+rVV10": {"on_each_member's_sign": {"agree": 2, "disagree": 0}, "on_each_pair's_order": {"agree": 1, "disagree": 0}, "mean_difference": -0.09, "mean_absolute_difference_as_percent_of_the_mean_size": 7.1, "mean_absolute_difference_in_changes_between_members_as_percent_of_their_mean_size": 22.2}, "RPBE against r²SCAN+rVV10": {"on_each_member's_sign": {"agree": 2, "disagree": 0}, "on_each_pair's_order": {"agree": 1, "disagree": 0}, "mean_difference": 0.585, "mean_absolute_difference_as_percent_of_the_mean_size": 46.2, "mean_absolute_difference_in_changes_between_members_as_percent_of_their_mean_size": 144.4}}}, {"quantity": "the adsorption energy, in eV", "methods_and_checks": ["Plane-wave PAW DFT on slabs in VASP 6.6.1, with no zero-point terms. A learned potential proposed the structures, r²SCAN+rVV10 converged them, and any other method is a single point on those. This sort of step hasn't been checked against measurements. Where 17 of our saddles' energies from the gas were set against experiments, mostly for small molecules on silicon and metals, r²SCAN+rVV10 was off by 0.38 eV on average (70% of their mean size), and too low in 16. On the same structures the error was 0.30 eV (55%) in rev-vdW-DF2, 0.28 eV (51%) in RPBE. These checks, and any counts of repeated searches, are from calculations in our DFT code, another code. On our DFT code's structures for 81 cases, VASP's barriers and energies differed from that code's by a mean 0.016 eV in r²SCAN+rVV10 (1.4% of their mean size), by 0.009 eV or less in HSE06-D3(BJ) and RPBE (under 1%), and by 0.031 eV in rev-vdW-DF2 (3%). In the 38 quickest of 64 cases that were repeated whole, r²SCAN+rVV10's values differed by a median 0.013 eV (1%). But three of those searches ended with another path or site, and had values up to fourfold, or 1.5 eV, apart. RPBE has no dispersion term, so can put a state that dispersion binds, as it does a large adsorbed molecule, far too high. The methods' agreement is therefore also counted without it."], "members": [{"member": "GaP", "r²SCAN+rVV10": -0.46, "HSE06-D3(BJ)": -0.67, "rev-vdW-DF2": -0.46, "RPBE": 0.36}, {"member": "InP", "r²SCAN+rVV10": -0.48, "HSE06-D3(BJ)": -0.67, "rev-vdW-DF2": -0.47, "RPBE": 0.27}], "agreement": {"margin": 0.03, "all methods but RPBE": {"on_each_member's_sign": {"agree": 2, "disagree": 0}, "on_each_pair's_order": {"agree": 0, "disagree": 0, "too_close_to_tell": 1}}, "all methods": {"on_each_member's_sign": {"agree": 0, "disagree": 2}, "on_each_pair's_order": {"agree": 0, "disagree": 0, "too_close_to_tell": 1}}, "HSE06-D3(BJ) against r²SCAN+rVV10": {"on_each_member's_sign": {"agree": 2, "disagree": 0}, "on_each_pair's_order": {"agree": 0, "disagree": 0, "too_close_to_tell": 1}, "mean_difference": -0.2, "mean_absolute_difference_as_percent_of_the_mean_size": 42.6, "mean_absolute_difference_in_changes_between_members_as_percent_of_their_mean_size": null}, "rev-vdW-DF2 against r²SCAN+rVV10": {"on_each_member's_sign": {"agree": 2, "disagree": 0}, "on_each_pair's_order": {"agree": 0, "disagree": 0, "too_close_to_tell": 1}, "mean_difference": 0.005, "mean_absolute_difference_as_percent_of_the_mean_size": 1.1, "mean_absolute_difference_in_changes_between_members_as_percent_of_their_mean_size": null}, "RPBE against r²SCAN+rVV10": {"on_each_member's_sign": {"agree": 0, "disagree": 2}, "on_each_pair's_order": {"agree": 0, "disagree": 0, "too_close_to_tell": 1}, "mean_difference": 0.785, "mean_absolute_difference_as_percent_of_the_mean_size": 167.0, "mean_absolute_difference_in_changes_between_members_as_percent_of_their_mean_size": null}}}, {"quantity": "the reaction energy, in eV", "methods_and_checks": ["Plane-wave PAW DFT on slabs in VASP 6.6.1, with no zero-point terms. A learned potential proposed the structures, r²SCAN+rVV10 converged them, and any other method is a single point on those. This sort of step hasn't been checked against measurements. Where 17 of our saddles' energies from the gas were set against experiments, mostly for small molecules on silicon and metals, r²SCAN+rVV10 was off by 0.38 eV on average (70% of their mean size), and too low in 16. On the same structures the error was 0.30 eV (55%) in rev-vdW-DF2, 0.28 eV (51%) in RPBE. These checks, and any counts of repeated searches, are from calculations in our DFT code, another code. On our DFT code's structures for 81 cases, VASP's barriers and energies differed from that code's by a mean 0.016 eV in r²SCAN+rVV10 (1.4% of their mean size), by 0.009 eV or less in HSE06-D3(BJ) and RPBE (under 1%), and by 0.031 eV in rev-vdW-DF2 (3%). In the 38 quickest of 64 cases that were repeated whole, r²SCAN+rVV10's values differed by a median 0.013 eV (1%). But three of those searches ended with another path or site, and had values up to fourfold, or 1.5 eV, apart. RPBE has no dispersion term, so can put a state that dispersion binds, as it does a large adsorbed molecule, far too high. The methods' agreement is therefore also counted without it."], "members": [{"member": "GaP", "r²SCAN+rVV10": -0.45, "HSE06-D3(BJ)": -0.54, "rev-vdW-DF2": -0.47, "RPBE": -0.19}, {"member": "InP", "r²SCAN+rVV10": -0.46, "HSE06-D3(BJ)": -0.53, "rev-vdW-DF2": -0.47, "RPBE": -0.23}], "agreement": {"margin": 0.03, "all methods but RPBE": {"on_each_member's_sign": {"agree": 2, "disagree": 0}, "on_each_pair's_order": {"agree": 0, "disagree": 0, "too_close_to_tell": 1}}, "all methods": {"on_each_member's_sign": {"agree": 2, "disagree": 0}, "on_each_pair's_order": {"agree": 0, "disagree": 0, "too_close_to_tell": 1}}, "HSE06-D3(BJ) against r²SCAN+rVV10": {"on_each_member's_sign": {"agree": 2, "disagree": 0}, "on_each_pair's_order": {"agree": 0, "disagree": 0, "too_close_to_tell": 1}, "mean_difference": -0.08, "mean_absolute_difference_as_percent_of_the_mean_size": 17.6, "mean_absolute_difference_in_changes_between_members_as_percent_of_their_mean_size": null}, "rev-vdW-DF2 against r²SCAN+rVV10": {"on_each_member's_sign": {"agree": 2, "disagree": 0}, "on_each_pair's_order": {"agree": 0, "disagree": 0, "too_close_to_tell": 1}, "mean_difference": -0.015, "mean_absolute_difference_as_percent_of_the_mean_size": 3.3, "mean_absolute_difference_in_changes_between_members_as_percent_of_their_mean_size": null}, "RPBE against r²SCAN+rVV10": {"on_each_member's_sign": {"agree": 2, "disagree": 0}, "on_each_pair's_order": {"agree": 0, "disagree": 0, "too_close_to_tell": 1}, "mean_difference": 0.245, "mean_absolute_difference_as_percent_of_the_mean_size": 53.8, "mean_absolute_difference_in_changes_between_members_as_percent_of_their_mean_size": null}}}]}